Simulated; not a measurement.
{"formula": "CuCr2O5", "space_group": "C2/c", "property": "magnetic moments under pressure", "method": {"name": "r²SCAN+U (U = 1 eV on Cr), from cells of slightly less and more volume with the shape and atoms relaxed, at 0 K", "program": "dft", "known_error": "In our tests of r²SCAN on three strongly magnetic metals, the net moment's fall with pressure was within 12% of the measured one in two of them, but three times too small in YFe₂, and in 29 crystals whose d ln m/d ln V was 1 or more, another meta-GGA found no magnetic order in half, and typically differed by a factor of two in the rest."}, "notes": ["The remaining notes are on the crystal's structure and ground state.", "r²SCAN binds monovalent Cu in oxides too weakly against divalent Cu and the metal, by about 0.1 eV for each Cu atom in our test against measurement. So it makes Cu₂O unstable against CuO and Cu, though the real one is stable.", "r²SCAN+U can choose the wrong magnetic order, or give one to a crystal that really has none."], "caution": "The crystal's structure or ground state is in some doubt; see the notes after the results.", "values": {"log_moment_slope_with_log_volume": 0.75, "hydrostatic_bulk_modulus_GPa": 171}, "structure": {"cell": {"a": 10.246, "b": 4.884, "c": 6.991, "beta": 115.08}, "sites": [["Cu", "4a", 0, 0, 0], ["Cr", "8f", 0.1861, 0.4992, 0.3743], ["O", "4e", 0, 0.3896, 0.25], ["O", "8f", 0.1348, 0.159, 0.9409], ["O", "8f", 0.1957, 0.3084, 0.6307]], "relaxed_in": "r²SCAN+U (U = 1 eV on Cr)", "starting_structure": "a calculated one from the Open Quantum Materials Database"}, "ground_state": {"method": "r²SCAN+U", "program": "dft", "energy_above_hull_meV_per_atom": 123, "magnetic_order": "ferrimagnetic"}, "notes_on_the_results": {"notes": ["With 2% less and more volume (steps of 0.02 in ln V), and the shape and atoms relaxed, in the same magnetic order, the pressure changes by +3.57 and −3.25 GPa, which is a bulk modulus of 171 GPa. Each 1% of volume changes a by 0.18%, b by 0.34% and c by 0.35%, and the angles too.", "The integral of the spin density's size, which is 0.78 μB per atom, changes by −1.45% when squeezed and by +1.56% when stretched, so d ln m/d ln V is 0.75. The net moment doesn't change.", "The remaining notes are on the crystal's structure and ground state.", "The crystal comes out as a metal with its U, which suits insulators: a U favours moments, and an order of charges or orbitals that would open a gap can be missed."]}, "run_times": {"this_property": ["r²SCAN+U relaxation in a fixed cell, 7 runs (16 atoms, 588 k-points, spin-polarised): from 28 s (2 steps) to 2.5 min (5 steps) on 16 vCPUs, summing to 8.9 min."]}}